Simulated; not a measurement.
{"formula": "ThOs2Si2", "space_group": "I4/mmm", "property": "plasma frequency and Fermi velocity", "method": {"name": "r²SCAN", "program": "The DFT code and BoltzTraP2 26.3.1", "known_error": "In our tests on 28 metals, its plasma frequencies missed the measured ones by 13% in the median and were mostly too high, most of all in the magnets Fe and FeSn, at 1.7 and 2.6 times the measured."}, "notes": ["BoltzTraP2 interpolated the bands from 264 irreducible k-points. The sums over the Fermi surface are at 300 K, without spin–orbit coupling. The plasma frequency is Drude's, unscreened. All electrons are taken to have one mean free path λ, which isn't calculated. Correlations that make electrons heavier are left out."], "values": {"plasma_frequency_eV": 4.3, "rms_fermi_velocity_1e5_m_per_s": 4.99, "resistivity_times_mean_free_path_1e-16_ohm_m2": 14.4, "lowest_plasma_frequency_eV": 3.51, "highest_plasma_frequency_eV": 5.55, "resistivity_times_mean_free_path_along_best_axis_1e-16_ohm_m2": 9.25, "resistivity_times_mean_free_path_along_worst_axis_1e-16_ohm_m2": 20.1}, "structure": {"cell": {"a": 4.224, "c": 9.762}, "sites": [["Th", "2a", 0, 0, 0], ["Os", "4d", 0, 0.5, 0.25], ["Si", "4e", 0, 0, 0.3677]], "relaxed_in": "r²SCAN", "starting_structure": "a calculated one from the Materials Project"}, "ground_state": {"method": "r²SCAN", "program": "dft", "energy_above_hull_meV_per_atom": 0, "magnetic_order": "none"}, "notes_on_the_results": {"notes": ["The plasma frequency is 3.51 eV in the ab plane and 5.55 along c, with a root mean square of 4.30. On their own k-mesh, these sums have 0.49 states per eV and atom at the Fermi level.", "The resistivity times λ is 20.1 × 10⁻¹⁶ Ω m² in the ab plane and 9.25 along c, with a harmonic mean of 14.4."]}, "run_times": {"this_property": ["r²SCAN single point with band energies, 3 runs (5 atoms, 512 k-points): from 11 s (bands at 89 k-points) to 16 s (bands at 320 k-points) on 4 vCPUs (AMD EPYC), summing to 41 s.", "BoltzTraP2, band interpolation and Boltzmann transport, 2 runs (5 atoms, 5 bands): 8 s (89 irreducible k-points) and 8 s (264 irreducible k-points) on 4 vCPUs (AMD EPYC).", "Together these used 3.8 vCPU-minutes."]}}